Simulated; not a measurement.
{"formula": "Sc3MgIn4", "space_group": "I4/mmm", "property": "orbital make-up of the electronic states", "method": {"name": "r²SCAN, with Löwdin's projections of the states", "program": "our DFT code", "known_error": "In our tests on 61 crystals, our DFT code and VASP agreed within 0.05 eV on a centre and 1 point on a share nine times in ten, but another choice of orbitals often changes a share by 10 to 60% of itself, and typically moves a centre by 0.1 eV, or by 0.3 for an early metal's d and 0.7 for a metal's p."}, "notes": ["Our DFT code projects the states on free atoms' orbitals, made orthogonal by Löwdin's method, and our own script averages over energy, so counts and shares are approximate.", "A shell's centre is the mean energy of the middle 80% of its filled states, over all its element's atoms, and its marks are the means around their 10% and 90% points. Its count includes its share of the bonds, so a formally empty shell has one too.", "Energies are from the Fermi level, and states are counted down to −17 eV. A shell may have gaps between its marks, so its centre is a mean and needn't be a level. Weight in a distant band can pull a mark far out, and the centre too.", "Densities of states are of both spins, and are converged to about 5%, except beside narrow peaks and in dips. Those at the Fermi level are averaged over about 0.1 eV, so beside a steep edge they take in its tail.", "The rest of the states lies in shells that aren't named, such as most elements' outer s, or in no orbital, as between the atoms. Most metals' empty p shells aren't projected on, so their neighbours' counts and shares take in part of that weight.", "The d shell of Sc is wide enough to take in part of the neighbours' states, so its weight in the filled states and at the Fermi level can be too high.", "These states are calculated without spin–orbit coupling, which would split In 5p.", "The remaining notes are on the crystal's structure and ground state.", "r²SCAN can give a metal moments that are too large, or that the real one lacks, and can choose the wrong order."], "caution": "The crystal's structure or ground state is in some doubt; see the notes after the results.", "values": {"filled_shells": {"Sc 3d": {"electrons_per_atom": 1.9, "centre_eV": -1.38, "lower_mark_eV": -4.6, "upper_mark_eV": -0.2}, "In 5s": {"electrons_per_atom": 1.2, "centre_eV": -5.81, "lower_mark_eV": -8.2, "upper_mark_eV": -2.4}, "In 5p": {"electrons_per_atom": 2.5, "centre_eV": -2.61, "lower_mark_eV": -6.4, "upper_mark_eV": -0.7}}, "states_at_the_fermi_level_per_eV_per_atom": 0.47, "mean_states_per_eV_per_atom_in_ranges_from_the_fermi_level": {"−1.5 to 0 eV": 0.59, "−0.3 to 0 eV": 0.54, "0 to 0.3 eV": 0.4, "0 to 1.5 eV": 0.6}, "shares_at_the_fermi_level_percent": {"Sc 3d": 64, "In 5p": 24, "In 5s": 3, "the rest": 9}, "states_at_the_fermi_level_per_eV_per_atom_of_its_element": {"Sc 3d": 0.81, "In 5s": 0.028, "In 5p": 0.22}}, "structure": {"cell": {"a": 4.494, "c": 17.522}, "sites": [["Sc", "2a", 0, 0, 0], ["Sc", "4e", 0, 0, 0.2453], ["Mg", "2b", 0, 0, 0.5], ["In", "8g", 0, 0.5, 0.1241]], "relaxed_in": "r²SCAN", "starting_structure": "a calculated one from the Alexandria database"}, "ground_state": {"method": "r²SCAN", "program": "our DFT code", "energy_above_hull_meV_per_atom": 23, "magnetic_order": "ferromagnetic", "kind_of_order_is_decided_in_this_method": false}, "notes_on_the_results": {"notes": ["Within 1.5 eV of the Fermi level the density of states, per eV and atom and averaged over about 0.1 eV, is highest (0.87) at +0.95 eV. Within 1.5 eV of the Fermi level it is lowest (0.38) at +0.20 eV.", "The remaining notes are on the crystal's structure and ground state.", "The magnetic order is undecided, since the lowest states are too close to rank with confidence."]}, "run_times": {"this_property": ["Our DFT code, r²SCAN single point with density of states (8 atoms, 8×8×8 k-mesh, 15×15×15 k-mesh for the density of states, spin-polarised): 47 s on 16 vCPUs (AMD EPYC)."]}}